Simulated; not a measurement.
{"formula": "Nb3Al3C", "space_group": "Fd-3m", "property": "relaxed structure and formation energy", "method": {"name": "r²SCAN", "program": "dft", "known_error": "On alloys and other crystals with few anions or none in our tests, it missed measured formation enthalpies by 0.05 eV per atom and volumes by 1.5% on average. Its competing phases and elements may have used one too. Put on one zero, their energies agreed within 0.13 meV per atom in nine of ten, but about one magnetic run in fifty ended in another state."}, "notes": ["A learned potential took the relaxation's first steps, and DFT finished it. No distortion of lower symmetry was looked for, except any that an order of spins or orbitals brings, so the crystal may be unstable against one.", "The hull is built from a list of measured and predicted phases of these elements, in the same method. Most of those were relaxed by a learned potential and then loosely by DFT, which in a few left the potential's cell as it was.", "In our tests the cohesive energies of 22 transition metals missed by 0.4 eV per atom on average, and a compound carries its elements' errors in proportion.", "The states at the Fermi level are averaged over about 0.1 eV.", "A label such as Al1 counts that element's sites, in the structure's order.", "The formation energy is relative to bcc Nb, fcc Al and graphite.", "Our list of phases has no other structure of this formula, so none was compared."], "structure": {"origin_choice": 2, "cell": {"a": 11.798}, "sites": [["Nb", "48f", 0.4347, 0.125, 0.125], ["Al", "16c", 0, 0, 0], ["Al", "32e", 0.2124, 0.2124, 0.2124], ["C", "16d", 0.5, 0.5, 0.5]], "relaxed_in": "r²SCAN", "before_relaxation": {"source": "a calculated one from the Alexandria database", "space_group": "Fd-3m", "origin_choice": 2, "cell": {"a": 11.861}, "sites": [["Nb", "48f", 0.4346, 0.125, 0.125], ["Al", "16c", 0, 0, 0], ["Al", "32e", 0.2129, 0.2129, 0.2129], ["C", "16d", 0.5, 0.5, 0.5]]}}, "values": {"formation_energy_eV_per_atom": -0.51, "energy_above_hull_meV_per_atom": 36, "cohesive_energy_eV_per_atom": 5.89, "band_gap_eV": 0.0, "states_at_fermi_level_per_eV_per_atom": 0.39, "unenhanced_sommerfeld_coefficient_mJ_per_K2_per_mol_of_atoms": 0.92, "density_g_per_cm3": 6.01, "volume_Å3_per_atom": 14.66, "magnetic_order": "none", "dimensions_of_bonding": 3, "is_polar": false, "nearest_neighbours_Å": {"Nb–C": 2.22, "Al–Al": 2.58}, "neighbours": {"Nb": "2 C at 2.22 Å (139° apart), 6 Al (2 at 2.73, 2 at 3.00 and 2 at 3.02 Å) and 8 Nb (4 at 3.11 and 4 at 3.18 Å)", "Al1": "6 Al at 2.58 Å and 6 Nb at 3.02 Å [icosahedron]", "Al2": "6 Al (3 at 2.58 and 3 at 2.92 Å) and 6 Nb (3 at 2.73 and 3 at 3.00 Å)", "C": "6 Nb at 2.22 Å [CNb₆ octahedron]"}, "lowest_mixture_of_other_formulas": [{"formula": "Nb3Al2C", "space_group": "P4_132", "share_of_atoms": 0.605, "formation_energy_eV_per_atom": -0.555, "structure_is_from": "the Materials Project"}, {"formula": "NbAl3", "space_group": "I4/mmm", "share_of_atoms": 0.302, "formation_energy_eV_per_atom": -0.481, "structure_is_from": "the Materials Project"}, {"formula": "Nb6C5", "space_group": "C2/m", "share_of_atoms": 0.092, "formation_energy_eV_per_atom": -0.699, "structure_is_from": "the Materials Project"}], "energy_above_that_mixture_meV_per_atom": 36}, "notes_on_the_results": {"notes": ["No lower state came from starting with parallel spins."]}, "run_times": {"relaxation_and_ground_state": ["The learned potential PET-MAD, first guess at the structure, which DFT may not use (28 atoms): 17 s on 4 vCPUs (Intel Xeon).", "r²SCAN single point, 5 runs (28 atoms): from 11 s (3×3×3 k-mesh, spin-polarised) to 24 s (5×5×5 k-mesh, spin-polarised, light settings) on 4 vCPUs (Intel Xeon), summing to 87 s.", "r²SCAN relaxation (28 atoms, 5×5×5 k-mesh, 4 steps): 16 s on 4 vCPUs (AMD EPYC 9R45).", "r²SCAN single point with band energies (28 atoms, 5×5×5 k-mesh, bands at 29 k-points): 22 s on 4 vCPUs (Intel Xeon 6975P-C).", "Together these used 9.5 vCPU-minutes."]}}